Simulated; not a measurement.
{"formula": "ZnSnP2", "space_group": "I-42d", "property": "core-level binding energy in X-ray photoemission", "of": {"line": "Zn 2p3/2"}, "method": {"name": "HSE06 without the valence electrons' spin–orbit coupling, with a core electron taken out of one atom in a supercell of 64 atoms, and the valence electrons relaxed (ΔSCF)", "program": "dft", "known_error": "In our tests without moments, this calculation in HSE06 put 15 measured lines of elements past Ti too low by 0.4 to 2.8 eV, so only differences between one element's crystals should be set against measurements."}, "notes": ["The hole leaves the supercell charged. The DFT code adds 0.17 eV for its periodic images, with the electrons' permittivity of 10.5 to 10.6 that it gives in r²SCAN.", "Counted from the valence band's top, an energy tells as much of that top as of the atom's charge, and a spectrum that is counted from the Fermi level would lie higher.", "The energies are the calculation's own, with no measured line to set their scale. In the supercell, the DFT code's search for a lower state of the electrons was off. Satellites, vibrations and surfaces are left out.", "The remaining notes are on the crystal's structure and ground state.", "The gap in r²SCAN is typically 20 to 30% too narrow, by our tests."], "structure": {"cell": {"a": 5.65, "c": 11.325}, "sites": [["Zn", "4a", 0, 0, 0], ["Sn", "4b", 0, 0, 0.5], ["P", "8d", 0.2283, 0.25, 0.125]], "relaxed_in": "r²SCAN", "starting_structure": "a calculated one from the Materials Project"}, "values": {"binding_energy_from_the_valence_band_top_eV": 1018.29, "counted_from": "the valence band's top"}, "ground_state": {"method": "r²SCAN", "program": "dft", "energy_above_hull_meV_per_atom": 0, "magnetic_order": "none"}, "notes_on_the_results": {"notes": ["The same calculation in plain r²SCAN gives 1023.89 eV. Part of that difference is the core's own, and alike in all of the element's crystals."]}, "run_times": {"this_property": ["HSE06 single point (8 atoms, 72 k-points): 18 s on 16 vCPUs (AMD EPYC).", "r²SCAN DFPT permittivity and Born charges with their ground state (8 atoms, 5×5×5 k-mesh, 8×8×8 k-mesh for the density and further k-points of its own for the field's response): 22 s on 16 vCPUs (AMD EPYC).", "pydefect, image-charge correction: 2 s on 4 vCPUs (AMD EPYC).", "HSE06 ΔSCF core-level binding energy from a ground state and a spin-polarised core-hole run (64 atoms, 9 k-points): 33 min on 32 vCPUs (AMD EPYC).", "r²SCAN single point (8 atoms, 72 k-points): 6 s on 4 vCPUs (AMD EPYC).", "r²SCAN ΔSCF core-level binding energy from a ground state and a spin-polarised core-hole run (64 atoms, 9 k-points): 1.8 min on 16 vCPUs (AMD EPYC).", "Together these used 18 vCPU-hours."]}}